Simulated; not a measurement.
{"formula": "Sc4Zr", "space_group": "I4/m", "property": "electric field gradients and quadrupole couplings", "method": {"name": "r²SCAN", "program": "dft", "known_error": "In our tests on 74 crystals, none a known magnet or with a U, 83 quadrupole couplings lay typically 10% from the measured ones, but small ones can be far off, and in four salts with nearly degenerate d orbitals Fe's Mössbauer splittings were mostly 1.6 to 3 times too large."}, "notes": ["The gradients are for atoms at rest. Vzz is the tensor's principal value of largest size. A coupling is the size of eQVzz/h, for the isotope's tabulated quadrupole moment Q (Stone, IAEA, INDC(NDS)-0833, 2021).", "The gradients are those of the magnetic state, whose order, uneven filling of the orbitals or slight distortion can give a site a gradient or an asymmetry that the structure's symmetry forbids. Where it makes a site's atoms differ, the largest is given. An NQR line leaves out the hyperfine field of that order, which would split it."], "caution": "Some of these results are doubtful; see the notes after them.", "structure": {"cell": {"a": 7.298, "c": 4.593}, "sites": [["Sc", "8h", 0.2059, 0.3979, 0], ["Zr", "2a", 0, 0, 0]], "relaxed_in": "r²SCAN", "starting_structure": "a calculated one from the Alexandria database"}, "values": {"sites": {"Sc": {"Vzz_1e21_V_per_m2": 0.95, "asymmetry": 0.91, "Vzz_axis": "at right angles to c", "isotope": "45Sc", "quadrupole_coupling_size_MHz": 5.03, "highest_NQR_line_MHz": 0.983}, "Zr": {"Vzz_1e21_V_per_m2": 1.29, "asymmetry": 0.0, "isotope": "91Zr", "quadrupole_coupling_size_MHz": 5.49, "highest_NQR_line_MHz": 1.65}}}, "ground_state": {"method": "r²SCAN", "program": "dft", "energy_above_hull_meV_per_atom": 75, "magnetic_order": "ferrimagnetic", "kind_of_order_is_decided_in_this_method": false}, "notes_on_the_results": {"notes": ["At Zr, a coarser mesh of k-points may change the gradient by up to a quarter, or by 0.04 × 10²¹ V/m² where it is small.", "Where the asymmetry is near 1, Vzz's sign and axis say little.", "The remaining notes are on the crystal's structure and ground state.", "The magnetic order is undecided, since the lowest states are too close to rank with confidence. DFT often gives a metal weak moments that the real one lacks, so this one's may not be real."]}, "run_times": {"this_property": ["r²SCAN single point with electric field gradients, 2 runs (5 atoms, spin-polarised): 46 s (2,048 k-points) and 72 s (3,072 k-points) on 16 vCPUs (AMD EPYC)."]}}